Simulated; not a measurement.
{"formula": "Li2TlCeBr6", "space_group": "R3", "property": "relaxed structure and formation energy", "method": {"name": "r²SCAN+U (U = 1 eV on Ce)", "program": "dft", "known_error": "On oxides and halides of Ce and uranium in our tests, it missed measured formation enthalpies by 0.04 eV per atom on average."}, "notes": ["A learned potential took the relaxation's first steps, and DFT finished it. No distortion of lower symmetry was looked for, except any that an order of spins or orbitals brings, so the crystal may be unstable against one.", "The values with spin–orbit coupling rest on a further run, with no atom moved and the spins started along c. All the others leave it out.", "The hull is built from a list of measured and predicted phases of these elements, in the same method. Most of those were relaxed by a learned potential and then loosely by DFT, which in a few left the potential's cell as it was.", "The energies of the metals with a U, and of O₂, F₂ and Cl₂, each have a shift that is fitted to measured formation enthalpies.", "A label such as Li1 counts that element's sites, in the structure's order.", "The formation energy is relative to bcc Li, hcp Tl, Ce's fitted energy and solid Br₂.", "Our list of phases has no other structure of this formula, so none was compared.", "The electrons with a U may settle in several states, and this is the lowest that a search found in this cell. The moment on Ce is the spin alone, without the orbital moment, which opposes the spin and is usually larger.", "The formation energy isn't corrected for spin–orbit coupling.", "In our tests on UO₂, CeO₂ and CeF₃, the gap in r²SCAN+U was about 1 to 3 eV too narrow (against the measured gaps in Chen and Kaltsoyannis, J. Phys. Chem. C 126, 11426, 2022; Lukens et al., Chemical Science, 2023; and Itoh et al., Journal of Luminescence, 2009).", "r²SCAN+U can choose the wrong magnetic order, or give one to a crystal that really has none."], "caution": "Some of these results are doubtful; see the notes after them.", "structure": {"cell": {"a": 7.35, "c": 19.606}, "sites": [["Li", "3a", 0, 0, 0], ["Li", "3a", 0, 0, 0.4917], ["Tl", "3a", 0, 0, 0.213], ["Ce", "3a", 0, 0, 0.6906], ["Br", "9b", 0.005, 0.5796, 0.2566], ["Br", "9b", 0.0304, 0.3334, 0.0869]], "relaxed_in": "r²SCAN+U (U = 1 eV on Ce)", "before_relaxation": {"source": "a calculated one from the Alexandria database", "space_group": "R3", "cell": {"a": 7.398, "c": 19.941}, "sites": [["Li", "3a", 0, 0, 0], ["Li", "3a", 0, 0, 0.4922], ["Tl", "3a", 0, 0, 0.2098], ["Ce", "3a", 0, 0, 0.6906], ["Br", "9b", 0.0063, 0.5833, 0.2589], ["Br", "9b", 0.0265, 0.3352, 0.0878]]}}, "values": {"formation_energy_eV_per_atom": -1.757, "energy_above_hull_meV_per_atom": 50, "band_gap_eV": 2.13, "gap_is_direct": true, "least_direct_gap_eV": 2.13, "density_g_per_cm3": 4.55, "volume_Å3_per_atom": 30.58, "magnetic_order": "ferromagnetic", "kind_of_order_is_decided_in_this_method": false, "net_moment_μB_per_formula_unit": 1.0, "band_gap_with_spin_orbit_eV": 2.04, "dimensions_of_bonding": 3, "is_polar": true, "nearest_neighbours_Å": {"Li–Br": 2.69, "Ce–Br": 2.93, "Tl–Br": 3.22}, "neighbours": {"Li1": "6 Br (3 at 2.69 and 3 at 2.90 Å) [LiBr₆ octahedron, angles 84 to 96°]", "Li2": "6 Br (3 at 2.73 and 3 at 2.90 Å) [LiBr₆ octahedron, angles 81 to 97°]", "Tl": "6 Br (3 at 3.22 and 3 at 3.41 Å) [TlBr₆ octahedron, angles 73 to 113°]", "Ce": "6 Br (3 at 2.93 and 3 at 2.94 Å) [CeBr₆ octahedron, angles 79 to 104°]", "Br1": "2 Li at 2.69 and 2.90 Å, 1 Ce at 2.93 Å and 1 Tl at 3.22 Å", "Br2": "2 Li at 2.73 and 2.90 Å, 1 Ce at 2.94 Å and 1 Tl at 3.41 Å"}, "shortest_distances_of_other_pairs_Å": {"Li–Ce": 3.9}, "lowest_mixture_of_other_formulas": [{"formula": "LiBr", "space_group": "P6_3mc", "share_of_atoms": 0.4, "formation_energy_eV_per_atom": -1.743, "structure_is_from": "the Materials Project"}, {"formula": "Tl2CeBr5", "space_group": "Pnma", "share_of_atoms": 0.4, "formation_energy_eV_per_atom": -1.652, "structure_is_from": "Alexandria"}, {"formula": "CeBr3", "space_group": "P6_3/m", "share_of_atoms": 0.2, "formation_energy_eV_per_atom": -2.246, "structure_is_from": "the Materials Project"}], "energy_above_that_mixture_meV_per_atom": 50}, "notes_on_the_results": {"notes": ["Through its 6 Br, Li1 shares a face with 1 Tl, edges with 3 Ce, and corners with 6 Li (Li–Br–Li 138 to 155°) and 3 Tl. Through its 6 Br, Li2 shares a face with 1 Ce, edges with 3 Tl, and corners with 6 Li (Li–Br–Li 138 to 155°) and 3 Ce. Through its 6 Br, Tl shares a face with 1 Li, edges with 3 Li, and corners with 3 Li and 6 Ce. Through its 6 Br, Ce shares a face with 1 Li, edges with 3 Li, and corners with 3 Li and 6 Tl.", "The LiBr in the mixture lies 7 meV per atom below its usual form, which is in space group Fm-3m (COD 9008664).", "The magnetic order is undecided, since the lowest states are too close to rank with confidence. The spins lie 7.4 Å or more apart and hardly couple, so they would be paramagnetic at all but the lowest temperatures.", "Occupations of the f shells' natural orbitals, out of 1 for each spin, with U = 1 eV on Ce: Ce, majority 1.00, 0.03 × 3, 0.01 × 3 and minority 0.02 × 3, 0.01 × 3, 0.00.", "The band gap is direct, at the zone-boundary point k = (0, 0.5, 1). Both edges of the gap belong to the majority spin. The conduction bands are as low at a point near k = (0.17, 0.31, 0.93), to within 0.01 eV. Here k is in the reciprocal axes of the conventional cell."]}, "run_times": {"relaxation_and_ground_state": ["The learned potential PET-MAD, first guess at the structure, which DFT may not use (10 atoms): 15 s on 4 vCPUs (AMD EPYC).", "r²SCAN+U single point, 9 runs: from 16 s (10 atoms, 16 k-points, spin-polarised, light settings) to 2.8 min (10 atoms, 50 k-points, spin-polarised) on 4 vCPUs (Intel Xeon), summing to 7.9 min.", "r²SCAN+U single point, 2 runs (20 atoms, 32 k-points, spin-polarised, light settings): 11 to 31 s each on 16 vCPUs.", "r²SCAN+U search for the lowest filling of the orbitals, 2 runs (10 atoms, 2×2×2 k-mesh, spin-polarised, light settings): 23 to 94 s each on 4 vCPUs (Intel Xeon).", "r²SCAN+U relaxation, 4 runs (spin-polarised): from 46 s (10 atoms, 5×5×5 k-mesh, 2 steps) to 3.4 min (10 atoms, 50 k-points, 10 steps) on 16 vCPUs (Intel Xeon), summing to 8.5 min.", "r²SCAN+U single point with band energies, 2 runs (10 atoms, 128 k-points, spin-polarised): 38 s (bands at 42 k-points) and 54 s (bands at 38 k-points) on 16 vCPUs (Intel Xeon).", "r²SCAN+U single point with band energies (10 atoms, 25 k-points, bands at 14 k-points, spin-polarised): 54 s on 4 vCPUs (Intel Xeon).", "r²SCAN+U+SOC single point with band energies (10 atoms, 25 k-points, bands at 14 k-points): 57 s on 16 vCPUs (Intel Xeon).", "Together these used 3.8 vCPU-hours."]}}